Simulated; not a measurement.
{"formula": "AgTa(PO4)2", "space_group": "C2/m", "property": "electric field gradients and quadrupole couplings", "method": {"name": "r²SCAN", "program": "dft", "known_error": "In our tests on 74 crystals, 83 quadrupole couplings of various elements lay typically 10% from the measured ones, and within 25% four times in five, though small ones can be far off."}, "notes": ["The gradients are for atoms at rest. Vzz is the tensor's principal value of largest size. A coupling is the size of eQVzz/h, for the isotope's tabulated quadrupole moment Q (Stone, IAEA, INDC(NDS)-0833, 2021). A site's number counts its element's sites in the structure's order.", "Spin–orbit coupling is left out, which can move the gradients at and beside Ta. In our tests it moved some heavy elements' by next to nothing, and Bi's in Bi₂Se₃ by over half.", "The remaining notes are on the crystal's structure and ground state.", "r²SCAN puts Cu's and Ag's filled d levels too high, so such a compound's gap is typically 0.8 to 1.5 eV too narrow, and can close.", "With spin–orbit coupling a gap in r²SCAN is usually too narrow, so it needn't be nearer the real one than the gap without."], "values": {"sites": {"Ag": {"Vzz_1e21_V_per_m2": -17.9, "asymmetry": 0.0}, "Ta": {"Vzz_1e21_V_per_m2": 7.3, "asymmetry": 0.55, "isotope": "181Ta", "quadrupole_coupling_size_MHz": 560, "highest_NQR_line_MHz": 116}, "P": {"Vzz_1e21_V_per_m2": -4.74, "asymmetry": 0.3}, "O1": {"Vzz_1e21_V_per_m2": 9.63, "asymmetry": 0.01, "Vzz_axis": "towards a neighbouring P", "isotope": "17O", "quadrupole_coupling_size_MHz": 5.96, "highest_NQR_line_MHz": 1.79}, "O2": {"Vzz_1e21_V_per_m2": 8.92, "asymmetry": 0.4, "Vzz_axis": "at 13° to its shortest bond (to P)", "isotope": "17O", "quadrupole_coupling_size_MHz": 5.52, "highest_NQR_line_MHz": 1.61}, "O3": {"Vzz_1e21_V_per_m2": 9.75, "asymmetry": 0.09, "Vzz_axis": "towards a neighbouring P", "isotope": "17O", "quadrupole_coupling_size_MHz": 6.03, "highest_NQR_line_MHz": 1.81}}}, "structure": {"cell": {"a": 8.653, "b": 5.262, "c": 8.106, "beta": 99.32}, "sites": [["Ag", "2a", 0, 0, 0], ["Ta", "2c", 0, 0, 0.5], ["P", "4i", 0.3159, 0, 0.2907], ["O", "4i", 0.1984, 0, 0.417], ["O", "4i", 0.239, 0, 0.1135], ["O", "8j", 0.0778, 0.2643, 0.6653]], "relaxed_in": "r²SCAN", "starting_structure": "a calculated one from the Alexandria database"}, "ground_state": {"method": "r²SCAN", "program": "dft", "energy_above_hull_meV_per_atom": 13, "magnetic_order": "none"}, "notes_on_the_results": {"notes": ["By Löwdin's projections, O1's p orbital along the axis of Vzz holds 1.54 electrons, and the two across it 1.76 each on average; O2's p orbital along the axis of Vzz holds 1.57 electrons, and the two across it 1.77 each on average; O3's p orbital along the axis of Vzz holds 1.54 electrons, and the two across it 1.76 each on average. These counts move charge from anions to cations, so they compare only between sites with like neighbours, and to about 0.03 electron. In our tests such counts followed large changes of a gradient, but not always those of about 10%."]}, "run_times": {"this_property": ["r²SCAN single point with electric field gradients (12 atoms, 240 k-points): 14 s on 4 vCPUs (AMD EPYC).", "r²SCAN single point (12 atoms, 240 k-points): 21 s on 4 vCPUs (AMD EPYC).", "Together these used 2.3 vCPU-minutes."]}}